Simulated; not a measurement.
{"material": "Ag₃Sb on ZnO(10-10)", "family": "contacts to zinc oxide and gallium oxide", "design": {"semiconductor": "ZnO", "face": "(10-10)", "contact": "Ag3Sb"}, "name": "Ag₃Sb on ZnO(10-10)", "semiconductor": "ZnO", "semiconductor_face": "(10-10)", "contact": "Ag3Sb", "contact_structure": "relaxed from COD 1510041", "contact_space_group": "Pmmn", "spin": "none, so any magnetic order is left out", "terminating_element": null, "segregated_element": null, "method": "Periodic cells of alternating semiconductor and contact, each with two interfaces and its own orientation of the contact, which takes the strain. The learned potential PET-MAD chose each cell's endings and arrangement. Our DFT code then relaxed all but the semiconductor's middle in r²SCAN (PAW, 480 eV). A barrier joins r²SCAN's Fermi level to the bulk's HSE06 band edges through the electrostatic potential in that middle, with spin–orbit coupling in the valence edge. It and the interface energy are means of the cell's two interfaces. The interface energy is against the bulk semiconductor and the strained contact, whose strain energy is the learned potential's, at the chemical potentials given, which are in the middle of any range that is left free, and against the pure element for any added atoms. That with no reservoir has each cell at the potentials that favour it least, of those that the two crystals allow. A relaxation has settled once its forces are under 0.12 eV/Å and the next step promises under 0.03 eV, or once they are under 0.35 eV/Å and two steps have gained under 0.03 eV.", "check_against_measurements": {"summary": "This method failed its comparison with measurements on such contacts. Against published electron barriers of 28 contacts on ZnO and β-Ga₂O₃, it was 0.57 eV off (root mean square), and 0.28 eV too low on average. The difference between two contacts was 0.75 eV off, which is worse than the 0.25 eV of predicting none, as it makes barriers vary with the metal far more than measured ones do. Compounds and interface energies are unchecked. That comparison came before the search was made to favour stoichiometric faces, and a rerun of most of its cases was still worse than predicting none. The calculated gaps of ZnO and β-Ga₂O₃ are only 2.50 and 4.19 eV, against a measured 3.35 (as quoted in Allen's thesis, University of Canterbury, 2008) and 4.88 (as quoted by Mock et al., Physical Review B 96, 245205, 2017), so hole barriers are probably too low. So these values are this method's, and aren't known to be a real contact's.", "properties": {}}, "notes": ["with one cell, the barrier is that of the arrangement found, and another search could give a different one", "every interface is clean and at 0 K; the search lets the outer 3 to 4 Å of each crystal mix, which for a reactive metal can take up most or all of the contact, as that may be only 11 Å thick", "the search is short and can miss the lowest arrangement, and the barriers have no image lowering or band bending", "the k-mesh is shifted to leave out the zone's centre, so states at a band's very edge aren't sampled; a negative barrier means that the Fermi level lies in the band, and its size is rough", "VASP supplied the band edges' small steps from the k-mesh to the true extrema, and the spin–orbit shift", "in choosing the cells, any more or less O than a stoichiometric face has was priced at whichever end of the semiconductor's range of chemical potentials favours it least"], "caution": "Some of these results are doubtful; see the notes after them.", "electron_barrier_eV": 0.19, "hole_barrier_eV": 2.31, "hse06_band_gap_eV": 2.5, "interface_energy_J_per_m2": 1.13, "interface_energy_with_no_reservoir_J_per_m2": 1.13, "values_are": "means over the cells", "cells_without_a_result": 0, "barrier_standard_error_eV": 0.27, "barrier_standard_error_is": "from the 0.27 eV by which such a contact's cells usually scatter", "chemical_potentials_against_the_elements_eV": {"Zn": -1.64, "O": -1.64, "Ag": 0.04, "Sb": 0.04}, "cells": [{"contact_face": "(010)", "contact_strains_percent": [-0.5, -1.7], "area_angstrom2": 50.8, "formula": "Ag32O48Sb10Zn48", "electron_barrier_eV": 0.19, "hole_barrier_eV": 2.31, "interface_energy_J_per_m2": 1.13, "rough_electron_barriers_at_the_semiconductors_upper_and_lower_faces_from_the_field_in_its_middle_eV": [0.25, 0.13], "k_mesh": [6, 4, 1], "largest_force_eV_per_angstrom": 0.039, "relaxation_settled": true, "thickest_mixed_layer_angstrom": 0.0, "contact_atoms": 42, "contact_atoms_over_3.6_angstrom_from_the_semiconductors": 30, "structure_from_the_learned_potential": {"lattice_angstrom": [[0.0, 5.226, 0.0], [-9.716, 0.0, 0.0], [0.059, -1.286, 39.121]], "species": ["Ag", "Ag", "Ag", "Ag", "Ag", "Ag", "Ag", "Sb", "Ag", "Sb", "Ag", "Zn", "Zn", "O", "O", "O", "Zn", "O", "O", "Zn", "Zn", "O", "Zn", "Zn", "O", "O", "Zn", "Zn", "O", "O", "O", "O", "Zn", "Zn", "Zn", "Zn", "O", "Zn", "O", "Zn", "O", "Zn", "O", "Zn", "O", "Zn", "O", "Zn", "O", "Zn", "O", "Zn", "O", "Zn", "O", "Zn", "O", "Zn", "O", "Zn", "O", "Zn", "O", "Zn", "O", "Zn", "O", "Zn", "O", "Zn", "O", "Zn", "O", "Zn", "O", "Zn", "O", "Zn", "O", "Zn", "O", "Zn", "O", "Zn", "Zn", "Zn", "O", "O", "O", "O", "O", "Zn", "Zn", "Zn", "O", "Zn", "Zn", "O", "Zn", "O", "O", "Zn", "O", "O", "O", "Zn", "Zn", "Ag", "Ag", "Sb", "Sb", "Ag", "Ag", "Ag", "Ag", "Ag", "Ag", "Ag", "Ag", "Ag", "Sb", "Sb", "Ag", "Ag", "Ag", "Ag", "Sb", "Sb", "Ag", "Ag", "Ag", "Ag", "Ag", "Ag", "Ag", "Ag", "Sb", "Sb"], "cartesian_positions_angstrom": [[-4.898, 4.425, -15.172], [-2.618, 1.102, -15.063], [-7.377, 0.724, -15.136], [-0.195, 4.51, -14.93], [-2.624, 4.265, -13.217], [-7.115, 3.146, -13.645], [-5.835, 0.242, -12.736], [-8.979, 0.883, -12.774], [-2.028, 1.626, -12.302], [-4.68, 2.652, -12.265], [0.075, 3.509, -12.256], [-8.106, 5.202, -10.29], [-4.864, 5.24, -10.259], [-4.838, 3.23, -10.234], [-8.126, 3.274, -10.223], [-1.594, 3.185, -10.244], [-1.6, 5.108, -10.203], [-6.482, 0.628, -9.365], [-3.239, 0.588, -9.364], [-6.556, 2.611, -9.354], [-3.173, 2.57, -9.3], [-9.73, 0.608, -9.32], [-9.687, 2.581, -9.301], [-6.487, 5.209, -7.461], [-6.47, 3.232, -7.488], [-3.24, 3.224, -7.467], [-3.241, 5.199, -7.436], [-9.712, 5.201, -7.435], [-9.718, 3.229, -7.436], [-4.864, 0.618, -6.553], [-1.628, 0.618, -6.541], [-8.091, 0.626, -6.542], [-4.867, 2.601, -6.53], [-8.086, 2.609, -6.527], [-1.617, 2.598, -6.515], [-4.859, 0.004, -4.66], [-4.858, 3.249, -4.679], [-1.62, 0.003, -4.654], [-1.621, 3.25, -4.668], [-8.096, 0.004, -4.658], [-8.094, 3.25, -4.672], [-6.478, 2.62, -3.74], [-6.478, 0.64, -3.74], [-3.239, 2.62, -3.74], [-3.239, 0.64, -3.74], [0.0, 2.62, -3.74], [0.0, 0.64, -3.74], [-3.239, 0.008, -1.87], [-3.239, 3.253, -1.87], [0.0, 0.008, -1.87], [0.0, 3.253, -1.87], [-6.478, 0.008, -1.87], [-6.478, 3.253, -1.87], [-4.858, 2.62, -0.935], [-4.858, 0.64, -0.935], [-1.619, 2.62, -0.935], [-1.619, 0.64, -0.935], [-8.097, 2.62, -0.935], [-8.097, 0.64, -0.935], [-1.619, 0.008, 0.935], [-1.619, 3.253, 0.935], [-8.097, 0.008, 0.935], [-8.097, 3.253, 0.935], [-4.858, 0.008, 0.935], [-4.858, 3.253, 0.935], [-3.239, 2.62, 1.87], [-3.239, 0.64, 1.87], [0.0, 2.62, 1.87], [0.0, 0.64, 1.87], [-6.478, 2.62, 1.87], [-6.478, 0.64, 1.87], [0.0, 0.008, 3.74], [0.0, 3.253, 3.74], [-6.478, 0.008, 3.74], [-6.478, 3.253, 3.74], [-3.239, 0.008, 3.74], [-3.239, 3.253, 3.74], [-1.619, 2.615, 4.65], [-1.62, 0.636, 4.675], [-8.097, 2.615, 4.65], [-8.096, 0.636, 4.675], [-4.858, 2.622, 4.664], [-4.858, 0.64, 4.675], [-4.858, 5.221, 6.525], [-1.613, 5.227, 6.536], [-8.104, 5.228, 6.536], [-1.62, 3.247, 6.528], [-8.093, 3.247, 6.528], [-4.856, 3.236, 6.564], [-6.47, 0.626, 7.474], [-3.247, 0.626, 7.474], [-9.714, 2.594, 7.424], [-3.215, 2.601, 7.433], [-6.498, 2.601, 7.433], [-0.0, 0.622, 7.471], [-3.23, 5.223, 9.335], [-6.486, 5.224, 9.335], [-9.714, 3.236, 9.284], [-0.002, 5.218, 9.363], [-6.5, 3.237, 9.366], [-3.21, 3.236, 9.366], [-4.855, 2.52, 10.012], [-4.859, 0.632, 10.283], [-8.083, 0.626, 10.222], [-1.635, 0.624, 10.226], [-1.582, 2.553, 10.261], [-8.128, 2.555, 10.262], [-7.517, 4.747, 12.205], [-2.204, 4.742, 12.213], [-4.858, 0.344, 12.66], [0.0, 3.054, 12.524], [-7.021, 2.128, 13.399], [-2.684, 2.117, 13.428], [-0.002, 0.526, 13.783], [-7.253, 4.819, 15.052], [-2.457, 4.813, 15.068], [-4.858, 3.258, 14.862], [0.004, 3.175, 15.309], [-4.856, 0.499, 16.394], [-0.01, 0.508, 16.654], [-2.482, 2.232, 16.482], [-7.24, 2.228, 16.469], [-4.856, 3.157, 17.985], [-0.037, 3.155, 18.185], [-2.46, 4.795, 18.097], [-7.28, 4.789, 18.058], [-4.863, 0.439, 19.545], [-0.027, 0.473, 19.609], [-2.462, 2.267, 19.635], [-7.297, 2.244, 19.519], [-2.474, 4.835, 21.097], [-7.32, 4.768, 21.025], [-4.893, 3.149, 21.003], [-0.045, 3.201, 21.174], [-4.949, 0.486, 22.622], [-0.018, 0.53, 22.702], [-2.424, 2.304, 22.757], [-7.312, 2.164, 22.575]]}, "structure_relaxed_in_r2scan": {"lattice_angstrom": [[0.0, 5.226, 0.0], [-9.716, 0.0, 0.0], [0.093, -1.236, 39.199]], "species": ["Ag", "Ag", "Ag", "Ag", "Ag", "Ag", "Ag", "Sb", "Ag", "Sb", "Ag", "Zn", "Zn", "O", "O", "O", "Zn", "O", "O", "Zn", "Zn", "O", "Zn", "Zn", "O", "O", "Zn", "Zn", "O", "O", "O", "O", "Zn", "Zn", "Zn", "Zn", "O", "Zn", "O", "Zn", "O", "Zn", "O", "Zn", "O", "Zn", "O", "Zn", "O", "Zn", "O", "Zn", "O", "Zn", "O", "Zn", "O", "Zn", "O", "Zn", "O", "Zn", "O", "Zn", "O", "Zn", "O", "Zn", "O", "Zn", "O", "Zn", "O", "Zn", "O", "Zn", "O", "Zn", "O", "Zn", "O", "Zn", "O", "Zn", "Zn", "Zn", "O", "O", "O", "O", "O", "Zn", "Zn", "Zn", "O", "Zn", "Zn", "O", "Zn", "O", "O", "Zn", "O", "O", "O", "Zn", "Zn", "Ag", "Ag", "Sb", "Sb", "Ag", "Ag", "Ag", "Ag", "Ag", "Ag", "Ag", "Ag", "Ag", "Sb", "Sb", "Ag", "Ag", "Ag", "Ag", "Sb", "Sb", "Ag", "Ag", "Ag", "Ag", "Ag", "Ag", "Ag", "Ag", "Sb", "Sb"], "cartesian_positions_angstrom": [[-4.912, 4.442, -15.137], [-2.657, 1.038, -15.093], [-7.378, 0.685, -15.219], [-0.235, 4.571, -14.939], [-2.609, 4.315, -13.131], [-7.009, 3.076, -13.683], [-5.956, 0.25, -12.73], [-8.883, 0.981, -12.82], [-1.932, 1.662, -12.354], [-4.618, 2.567, -12.236], [0.153, 3.59, -12.274], [-8.101, 5.252, -10.298], [-4.873, 5.29, -10.293], [-4.827, 3.274, -10.257], [-8.128, 3.328, -10.191], [-1.596, 3.219, -10.214], [-1.629, 5.139, -10.248], [-6.482, 0.664, -9.349], [-3.252, 0.617, -9.357], [-6.545, 2.645, -9.368], [-3.17, 2.6, -9.291], [-9.748, 0.628, -9.342], [-9.694, 2.606, -9.307], [-6.486, 5.226, -7.475], [-6.466, 3.25, -7.481], [-3.246, 3.241, -7.448], [-3.246, 5.217, -7.457], [-9.718, 5.215, -7.47], [-9.719, 3.243, -7.424], [-4.865, 0.63, -6.544], [-1.628, 0.629, -6.542], [-8.098, 0.636, -6.544], [-4.871, 2.609, -6.531], [-8.085, 2.619, -6.536], [-1.617, 2.608, -6.518], [-4.859, 0.005, -4.667], [-4.859, 3.251, -4.669], [-1.619, 0.006, -4.667], [-1.621, 3.253, -4.659], [-8.097, 0.007, -4.672], [-8.094, 3.253, -4.668], [-6.478, 2.62, -3.74], [-6.478, 0.64, -3.74], [-3.239, 2.62, -3.74], [-3.239, 0.64, -3.74], [0.0, 2.62, -3.74], [0.0, 0.64, -3.74], [-3.239, 0.008, -1.87], [-3.239, 3.253, -1.87], [0.0, 0.008, -1.87], [0.0, 3.253, -1.87], [-6.478, 0.008, -1.87], [-6.478, 3.253, -1.87], [-4.858, 2.62, -0.935], [-4.858, 0.64, -0.935], [-1.619, 2.62, -0.935], [-1.619, 0.64, -0.935], [-8.097, 2.62, -0.935], [-8.097, 0.64, -0.935], [-1.619, 0.008, 0.935], [-1.619, 3.253, 0.935], [-8.097, 0.008, 0.935], [-8.097, 3.253, 0.935], [-4.858, 0.008, 0.935], [-4.858, 3.253, 0.935], [-3.239, 2.62, 1.87], [-3.239, 0.64, 1.87], [0.0, 2.62, 1.87], [0.0, 0.64, 1.87], [-6.478, 2.62, 1.87], [-6.478, 0.64, 1.87], [0.0, 0.008, 3.74], [0.0, 3.253, 3.74], [-6.478, 0.008, 3.74], [-6.478, 3.253, 3.74], [-3.239, 0.008, 3.74], [-3.239, 3.253, 3.74], [-1.619, 2.613, 4.654], [-1.618, 0.638, 4.661], [-8.097, 2.613, 4.654], [-8.098, 0.638, 4.661], [-4.858, 2.622, 4.674], [-4.858, 0.643, 4.661], [-4.857, 5.234, 6.528], [-1.607, 5.231, 6.531], [-8.106, 5.231, 6.532], [-1.62, 3.253, 6.518], [-8.094, 3.253, 6.517], [-4.857, 3.249, 6.557], [-6.479, 0.64, 7.435], [-3.234, 0.64, 7.435], [-9.714, 2.602, 7.424], [-3.215, 2.61, 7.441], [-6.499, 2.61, 7.442], [0.002, 0.632, 7.461], [-3.247, 5.25, 9.324], [-6.464, 5.251, 9.324], [-9.713, 3.255, 9.272], [0.002, 5.235, 9.368], [-6.509, 3.257, 9.354], [-3.204, 3.256, 9.355], [-4.857, 2.514, 9.996], [-4.855, 0.654, 10.182], [-8.077, 0.647, 10.214], [-1.636, 0.645, 10.215], [-1.583, 2.565, 10.228], [-8.127, 2.57, 10.239], [-7.442, 4.791, 12.189], [-2.276, 4.803, 12.2], [-4.871, 0.15, 13.23], [-0.001, 3.157, 12.548], [-7.039, 2.171, 13.444], [-2.661, 2.167, 13.483], [0.006, 0.583, 13.768], [-7.292, 4.788, 15.073], [-2.411, 4.783, 15.082], [-4.858, 3.158, 15.051], [0.018, 3.141, 15.326], [-4.848, 0.486, 16.406], [-0.009, 0.473, 16.674], [-2.434, 2.191, 16.534], [-7.272, 2.18, 16.56], [-4.849, 3.129, 18.067], [-0.03, 3.159, 18.204], [-2.457, 4.741, 18.124], [-7.277, 4.75, 18.099], [-4.84, 0.425, 19.576], [-0.045, 0.427, 19.671], [-2.438, 2.235, 19.693], [-7.316, 2.208, 19.582], [-2.481, 4.797, 21.136], [-7.305, 4.748, 21.047], [-4.873, 3.148, 21.115], [-0.052, 3.219, 21.254], [-4.921, 0.519, 22.704], [-0.033, 0.566, 22.764], [-2.411, 2.309, 22.854], [-7.31, 2.182, 22.602]]}}], "notes_on_the_results": {"notes": ["at electron barriers under 0.37 eV the Fermi level is inside r²SCAN's own conduction band, whose electrons may hold the barrier up"]}, "run_times": ["structure search with the learned potential PET-MAD (138 atoms): 839 s on 16 vCPUs (AMD EPYC).", "r²SCAN relaxation in our DFT code (138 atoms): 300 s on 16 vCPUs (AMD EPYC).", "r²SCAN single point in our DFT code (138 atoms): 1,196 s on 16 vCPUs (Intel Xeon)."]}